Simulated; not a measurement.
{"formula": "Cd4Te3S", "space_group": "Pmm2", "property": "point defect", "of": {"defect": "Li on Cd's site", "site": ["Cd", "1b", 0, 0.5, 0.0561]}, "method": {"name": "DD-RSH-CAM supercell at one k-point, with the atoms held where r²SCAN+rVV10 left them after a search in PBEsol, and corrected for its size", "program": "VASP 6.6.1, with our DFT code for the band gap and the permittivities, and pydefect 0.10.1 for the correction", "known_error": "Four deep acceptors' levels were 0.4 to 1.2 eV deeper than measured."}, "notes": ["Only the nearest neighbours are listed, so longer bonds may be left out.", "The remaining notes are on the crystal's structure and ground state.", "Without spin–orbit coupling, a narrow gap in r²SCAN+rVV10 of a compound of Sb, Te, Hg or Tl can be too wide as well as too narrow.", "With spin–orbit coupling a gap in r²SCAN+rVV10 is usually too narrow, so it needn't be nearer the real one than the gap without."], "caution": "The crystal's structure or ground state is in some doubt; see the notes after the results.", "values": {"host_band_gap_eV": 1.7, "stable_charges": [0, -1], "transition_levels": [{"charges": "0/-1", "above_valence_band_eV": 0.12, "below_conduction_band_eV": 1.58}]}, "structure": {"cell": {"a": 4.493, "b": 9.017, "c": 6.305}, "sites": [["Cd", "1a", 0, 0, 0], ["Cd", "1b", 0, 0.5, 0.0561], ["Cd", "2h", 0.5, 0.2697, 0.4989], ["Te", "1c", 0.5, 0, 0.2673], ["Te", "2g", 0, 0.2628, 0.7653], ["S", "1d", 0.5, 0.5, 0.2623]], "relaxed_in": "r²SCAN+rVV10", "starting_structure": "a calculated one, made by putting other elements into a structure from the Materials Project or the Crystallography Open Database and relaxing it with the learned potential PET-OMat"}, "ground_state": {"method": "r²SCAN+rVV10", "program": "our DFT code", "energy_above_hull_meV_per_atom": 21, "magnetic_order": "none"}, "notes_on_the_results": {"notes": ["Charges from +1 to −1 were calculated, in a supercell of 48 atoms whose images lie 11.0 Å apart. There, at one mean-value k-point, away from Γ, VASP relaxed twelve defect structures with PBEsol, and then, with r²SCAN+rVV10, the best at each charge that the defect held. A relaxation stops, often at its first step in the second functional, once it is predicted to gain under 4 meV more in the first or 8 meV in the second, and that gain is counted. One that runs out of steps may have up to 50 meV left. The size correction (after Kumagai and Oba) uses a static permittivity of 10.3 to 10.6 by axis. Of three sites it is on the one that is lowest at a charge of −1, by 0.17 and 0.33 eV in PBEsol. Its other charges were started only there, and on another site its levels may differ.", "VASP then ran DD-RSH-CAM on three of the defect's structures and on the perfect cell, with the atoms held. Those are the states that were stable in r²SCAN or might become so, and the hybrid hasn't tested any other charge. The valence-band top is the perfect cell's highest level, moved by r²SCAN's step from its k-point to the true top, and the gap of 1.7 eV is DD-RSH-CAM's by our DFT code. These values leave out spin–orbit coupling, which narrows the ground state's gap by 0.18 eV. DD-RSH-CAM's share of exact exchange falls from 100% at short range to 14% at long range, which is the inverse of the crystal's electronic permittivity, and is half way between at 0.4 Å.", "As the Fermi level rises through the gap, the defect's charge goes from 0 to −1. (0/−1) lies 0.12 eV above the valence-band top and 1.58 eV below the conduction-band bottom. No positive state was found to be stable in the gap.", "Counting from the valence-band top, the study from r²SCAN+rVV10's energies, in HSE06's gap of 1.3 eV, has (0/−1) shallow, about 0.044 eV from the valence-band top by a hydrogen-like model.", "At a charge of −1, it has 2 S at 2.54 Å and 2 Te at 2.78 Å, where Cd had 2 S at 2.60 Å and 2 Te at 2.82 Å. At a charge of 0, with one unpaired electron and 67% of the atoms' spin on two Te, it has 2 S at 2.42 Å and 2 Te at 2.91 Å, where Cd had 2 S at 2.60 Å and 2 Te at 2.82 Å, and lies 0.5 Å off the site.", "The remaining notes are on the crystal's structure and ground state.", "Another structure of this formula, one from Alexandria in space group Pmn2_1, lies 7 meV per atom below the crystal."]}, "run_times": {"this_property": ["Our DFT code, r²SCAN DFPT permittivity and Born charges with their ground state (8 atoms, 96 k-points, 350-point k-mesh for the density and further k-points of its own for the field's response): 3.5 min on 4 vCPUs (AMD EPYC 9R45).", "Our DFT code, RPA@r²SCAN dielectric matrix at one q-point with its ground state (8 atoms, 2 k-points, 1,066 empty bands, 150 eV screening cutoff): 25 s on 16 vCPUs (AMD EPYC).", "Our DFT code, DD-RSH-CAM single point (8 atoms, 72 k-points): 2.2 min on 16 vCPUs (AMD EPYC).", "Our DFT code, r²SCAN single point, 2 runs (8 atoms): 12 s (140 k-points) and 21 s (36 k-points) on 4 vCPUs (AMD EPYC).", "Our DFT code, r²SCAN single point with band energies, 4 runs (8 atoms): from 11 s (96 k-points, bands at 4 k-points) to 65 s (96 k-points, bands at 108 k-points) on 4 vCPUs, summing to 2.3 min.", "Our DFT code, HSE06 single point (8 atoms, 72 k-points): 81 s on 16 vCPUs (AMD EPYC).", "Our DFT code, r²SCAN DFPT Γ-point phonons, permittivity and Born charges with their ground state (8 atoms, 96 k-points, 350-point k-mesh for the density and further k-points of its own for the field's response): 9.9 min on 4 vCPUs (Intel Xeon Platinum 8488C).", "pydefect, finite-size charge corrections, 15 runs: 2 to 4 s each on 4 vCPUs (AMD EPYC), summing to 36 s.", "Its runs, timed or not, include those on the perfect crystal, and the semilocal search for the defect's structures."]}}